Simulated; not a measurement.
{"film": "amorphous In–Ga oxide (In:Ga = 1:2)", "atoms_in_a_cell": {"In": 24, "Ga": 48, "O": 108}, "method": "Plane-wave PAW calculations in our DFT code, on periodic amorphous cells of about 72 metal atoms, which a learned potential quenched and r²SCAN relaxed. The other methods are single points there, and the nuclei are at rest. DD-PBE0 has 1/ε∞ of exact exchange, and HISS is a double range-separated hybrid. DD-RSH-CAM has Thomas and Fermi's range here, counting the d shells, which isn't fitted to ε(q) as the published method's is. In the gaps that share is 0.284 and that range 1.29 Å⁻¹, while for ε∞ DD-PBE0's share is 1.11 over r²SCAN's ε∞ of the cell. The structures are from the one k-point (¼, ¼, ¼), and the levels and masses from a 2×2×2 mesh that includes Γ. Permittivities are by perturbation theory, with the field on a shifted 2×2×2 mesh. The middle of the smooth cutoff is at 540 eV, or 510 in the hybrids and 570 in TASK, and the ageing's trials were at 330.", "film's_making": "The film is modelled by 8 cubic, periodic and stoichiometric cells of 180 atoms, with no surface and no hydrogen of their own. A learned potential cooled each from a melt, at 10 K/ps from 1,900 to 700 K, at no pressure. r²SCAN relaxed the cells to zero pressure, though a cube keeps a shear stress of about 1 GPa, and aged them: it put a vacancy (neutral, and +2) or a proton at each O, or a hydride beside each metal atom, relaxed, undid that and relaxed again, and kept any form that was over 0.04 eV lower with no O–O or metal–metal bond. A wider search can still find lower ones. A sputtered or ALD film isn't made so, and its structure may differ.", "definitions": "The gap is from the highest filled level to the lowest empty one. The former is a localised tail state, so it isn't a Tauc gap. An edge's zero is the electrostatic potential within 0.5 Å of the O nuclei, less the free atom's, as a mean. It depends on the PAW datasets, so only changes between films in one method mean anything. Those aren't band offsets, since the zero moves with O's neighbours, as a core level does. The mass is the mean of three at the conduction band's minimum, with no carriers. The ions' part is harmonic and at fixed strain, and one soft mode can raise it greatly, so a film's is its cells' median. A metal atom is bonded to each O within 2.65 Å for In, 2.4 for Ga and 2.5 for Zn. The number of atoms that a state is spread over is the inverse of the sum of their shares' squares. Bragg strength is the mean of the three largest |⟨exp(ik·r)⟩|², and crystal-like atoms are counted by Steinhardt's q₆, each for the more ordered of the cations and the anions. A cell that passed 0.35 or 25% was dropped.", "known_errors": "In one cell of InGaZnO₄, Γ alone gave gaps within 0.05 eV (1.1%) of this mesh's in r²SCAN, TASK, HSE06, PBE0, DD-RSH-CAM and G₀W₀, and finer meshes raised r²SCAN's ε∞ by 0.4%. G₀W₀'s gap there, at Γ, was 21% wider from HSE06 than from r²SCAN. Before any ageing, eight cells of InGaZnO₄ that were three times as large had mean gaps at Γ 11 ± 4% narrower in r²SCAN and 7 ± 2% in HSE06 than eight of this size (with standard errors). So the gap isn't converged in size, probably since a larger cell holds a deeper tail state. In r²SCAN those cells were 1.3 ± 0.8% denser, and their mean bonds 0.1 to 0.2% longer. For ten cells drawn at random across the films, r²SCAN in VASP (at 600 eV, with its own PAW datasets) gave gaps at Γ 1.2 to 2.7% narrower than our DFT code's, and pressures of 0.8 to 1.1 GPa, which our DFT code's stiffnesses turn into 0.8 to 1.2% more volume. With harder datasets, at 750 eV and Γ alone, one of them had −0.6 GPa.", "lab_check": "Against measured films, r²SCAN's densities of InGaZnO₄, In₂O₃ and Ga₂O₃ were 2.3% off and the peaks of six bond lengths 0.9% (root mean squares), within our bars of 5 and 2%. Ten measured gaps, of eight compositions from In:Ga:Zn 1:0:1 to Ga₂O₃, were compared with the nearest of ours. On average HSE06's were 21% too narrow, which misses our bar of 15%, r²SCAN's 56%, TASK's 25% and those of G₀W₀ on r²SCAN 6%, while HISS's were 8% too wide, DD-PBE0's 9% and DD-RSH-CAM's 34%. A measured gap is an extrapolated onset, which leaves out the tail states that set these. HSE06's changes with composition were off by 18% of the measured changes (0.14 eV), within our bar of 50%. With no bar set, for InGaZnO₄ and Ga₂O₃ the root of DD-PBE0's ε∞ was 3 to 5% under the refractive index at 620 to 980 nm, and that ε∞ with the ions' part was 1 and 10% over the static permittivity. The masses and edges weren't checked.", "cell": 8, "structure_in_r²SCAN": {"cube's_side_Å": 13.1812, "positions_Å": ["In 4.310 7.774 2.790", "In 8.178 3.372 4.460", "In 3.664 12.135 9.682", "In 4.392 5.297 9.873", "In 6.946 3.425 1.096", "In 10.725 2.178 1.877", "In 1.054 2.457 6.833", "In 0.071 2.345 12.384", "In 4.718 2.735 3.690", "In 11.913 6.503 1.036", "In 7.261 7.094 1.588", "In 3.726 10.851 0.224", "In 1.279 8.687 0.196", "In 6.777 1.064 8.237", "In 0.638 0.193 9.373", "In 12.172 5.786 11.293", "In 12.547 6.324 5.934", "In 2.921 5.437 5.252", "In 5.647 11.068 6.813", "In 2.031 5.359 11.821", "In 5.786 1.334 11.282", "In 9.594 11.877 11.084", "In 9.335 11.713 6.720", "In 13.044 10.160 5.883", "Ga 6.708 13.170 4.922", "Ga 8.218 0.581 0.273", "Ga 2.370 0.309 12.663", "Ga 11.695 3.525 9.064", "Ga 12.060 7.853 8.438", "Ga 10.478 1.043 8.578", "Ga 9.522 6.180 9.245", "Ga 4.847 0.601 1.041", "Ga 12.103 9.754 3.002", "Ga 4.045 3.198 12.965", "Ga 10.018 2.204 11.641", "Ga 1.256 2.015 2.297", "Ga 5.370 6.824 7.340", "Ga 3.140 8.704 6.161", "Ga 12.668 11.619 12.121", "Ga 2.408 4.818 2.178", "Ga 8.722 10.153 3.631", "Ga 0.881 7.475 3.255", "Ga 10.486 11.802 1.421", "Ga 11.649 8.983 11.420", "Ga 7.474 7.231 4.751", "Ga 9.929 6.213 3.492", "Ga 1.234 5.113 8.308", "Ga 4.022 0.797 6.500", "Ga 5.485 3.613 6.785", "Ga 8.912 3.395 7.402", "Ga 7.553 3.979 10.211", "Ga 4.658 11.478 3.409", "Ga 9.705 8.721 0.946", "Ga 0.732 12.109 1.655", "Ga 11.220 2.956 5.562", "Ga 6.995 9.608 12.319", "Ga 11.580 11.073 9.007", "Ga 9.098 5.276 12.474", "Ga 8.016 8.685 7.659", "Ga 4.542 7.683 12.528", "Ga 12.161 13.170 6.310", "Ga 1.726 12.938 4.603", "Ga 12.637 4.403 3.255", "Ga 4.305 8.985 9.125", "Ga 7.005 7.040 10.440", "Ga 2.372 9.930 3.122", "Ga 2.829 2.115 10.051", "Ga 6.757 11.128 9.725", "Ga 10.446 8.601 5.644", "Ga 9.617 0.376 4.147", "Ga 1.443 9.895 8.668", "Ga 6.881 11.354 1.501", "O 10.449 0.145 2.467", "O 5.726 12.602 2.331", "O 2.050 1.538 8.457", "O 6.258 7.348 3.430", "O 9.039 0.629 11.773", "O 10.896 5.303 12.870", "O 10.429 7.087 7.962", "O 4.192 10.074 2.279", "O 9.941 12.383 8.960", "O 10.911 11.727 12.784", "O 12.444 4.364 5.073", "O 2.592 8.882 9.577", "O 4.192 0.910 9.984", "O 0.311 4.201 11.549", "O 3.369 8.853 4.379", "O 3.500 5.805 3.255", "O 11.030 8.225 13.002", "O 5.857 11.460 4.797", "O 8.694 2.170 1.076", "O 1.401 1.265 11.087", "O 12.284 0.627 8.069", "O 5.848 3.309 12.551", "O 3.285 12.756 1.093", "O 1.149 6.701 4.882", "O 2.186 8.042 2.079", "O 6.898 7.540 6.506", "O 7.241 12.733 6.722", "O 9.433 9.586 6.943", "O 9.659 3.980 5.803", "O 12.817 9.602 8.879", "O 7.889 10.618 11.074", "O 1.908 4.380 6.724", "O 1.660 9.546 6.827", "O 3.966 1.378 12.566", "O 10.971 4.975 9.839", "O 2.368 3.207 3.165", "O 8.521 4.626 8.742", "O 5.012 10.529 9.884", "O 2.880 4.487 0.445", "O 4.715 2.342 1.675", "O 7.151 10.302 8.099", "O 1.777 11.703 8.907", "O 12.684 1.741 5.632", "O 3.852 6.290 11.668", "O 1.591 1.901 0.507", "O 10.883 2.838 7.575", "O 8.524 12.080 0.939", "O 1.075 0.277 2.912", "O 12.008 7.570 10.335", "O 7.919 1.122 4.203", "O 1.683 10.550 1.404", "O 5.224 5.044 7.886", "O 0.307 12.189 5.463", "O 0.652 5.560 2.379", "O 0.018 6.404 7.897", "O 8.787 6.406 11.062", "O 4.312 12.463 7.508", "O 8.055 8.603 0.207", "O 8.802 3.603 11.600", "O 8.051 7.569 9.050", "O 11.232 9.975 4.598", "O 3.767 6.956 6.423", "O 3.419 3.583 11.005", "O 0.660 9.521 3.901", "O 6.658 12.922 9.858", "O 6.365 5.331 10.581", "O 6.419 0.531 13.123", "O 7.234 3.226 6.415", "O 6.059 8.239 11.512", "O 11.296 2.159 12.998", "O 6.583 2.530 9.797", "O 10.638 10.146 10.399", "O 2.312 5.607 9.635", "O 12.128 8.397 6.559", "O 4.512 9.376 7.252", "O 8.768 1.685 8.210", "O 12.414 12.185 10.380", "O 0.520 12.768 13.113", "O 0.478 6.757 12.768", "O 5.230 7.390 9.111", "O 7.866 5.292 0.658", "O 10.948 6.983 4.777", "O 11.611 11.361 7.137", "O 3.237 8.960 12.681", "O 2.896 11.627 4.041", "O 13.157 9.837 12.145", "O 6.632 3.549 3.127", "O 0.248 3.556 8.588", "O 10.355 0.262 5.891", "O 2.998 11.974 11.718", "O 2.387 1.103 5.680", "O 12.742 2.808 2.339", "O 8.853 11.736 4.553", "O 4.471 3.977 5.299", "O 10.246 2.358 3.922", "O 11.088 5.119 2.528", "O 10.079 10.069 2.167", "O 11.108 2.037 10.147", "O 8.767 8.573 4.608", "O 8.317 5.681 4.154", "O 4.978 2.003 7.505", "O 5.266 7.327 0.972", "O 7.251 9.998 2.605", "O 9.419 7.259 2.034", "O 12.289 11.310 2.022", "O 12.530 8.054 2.267", "O 5.062 0.948 4.876", "O 5.894 10.752 0.036"], "greatest_shear_stress_from_being_held_cubic_GPa": 1.0}, "network_in_r²SCAN": {"percent_of_atoms_by_their_number_of_bonds": {"In": {"4": 4, "5": 58, "6": 38}, "Ga": {"4": 65, "5": 31, "6": 4}, "O": {"2": 3, "3": 81, "4": 17}}, "bonds'_quartiles_Å": {"In–O": [2.096, 2.14, 2.218], "Ga–O": [1.84, 1.866, 1.922]}, "percent_of_linked_polyhedra_that_share": {"a corner": 85, "an edge": 14, "a face": 1}, "radius_of_a_cell's_widest_void_to_the_nuclei_Å": 2.4, "Bragg_strength": 0.19, "percent_of_crystal-like_atoms": 2, "mean_Bader_charges_e": {"In": 1.97, "Ga": 1.96, "O": -1.31}}, "edge_states_in_HSE06": {"highest_filled": {"atoms_that_it_is_spread_over": 2, "percent_on": {"In": 1, "Ga": 4, "O": 95}}, "lowest_empty": {"atoms_that_it_is_spread_over": 144, "percent_on": {"In": 25, "Ga": 22, "O": 53}}}, "warnings_on_these_values": ["permittivities: soft_polar_mode"], "values": {"gap, in eV": {"r²SCAN": 1.74, "TASK": 2.79, "HSE06": 2.8, "HISS": 3.78, "DD-PBE0": 3.84, "DD-RSH-CAM": 4.55, "G₀W₀ on r²SCAN": 3.3}, "valence edge against a reference at the O atoms, in eV": {"r²SCAN": -10.27, "TASK": -10.78, "HSE06": -11.02, "HISS": -12.08, "DD-PBE0": -11.68, "DD-RSH-CAM": -12.4}, "conduction edge against a reference at the O atoms, in eV": {"r²SCAN": -8.52, "TASK": -8.0, "HSE06": -8.22, "HISS": -8.3, "DD-PBE0": -7.84, "DD-RSH-CAM": -7.85}, "electron's effective mass, in m₀": {"r²SCAN": 0.26, "TASK": 0.319, "HSE06": 0.28}, "optical permittivity ε∞": {"r²SCAN": 3.78, "DD-PBE0": 3.44}, "ions' part of the static permittivity": {"r²SCAN": 8.0}, "density, in g/cm³": {"r²SCAN": 5.68}, "mean In–O bond, in Å": {"r²SCAN": 2.168}, "mean Ga–O bond, in Å": {"r²SCAN": 1.893}, "mean number of bonds of In": {"r²SCAN": 5.33}, "mean number of bonds of Ga": {"r²SCAN": 4.4}, "mean number of bonds of O": {"r²SCAN": 3.14}}, "ageing_in_r²SCAN": {"trials": 396, "of_which_lowered_the_cell": 0, "lower_forms_taken": 0, "each_cell's_fall_in_energy_eV": [0.0], "like_trials_afterwards_at_random_sites": 24, "falls_of_over_0.04_eV_in_those": []}, "note_on_the_runs": "A run of the ageing, or of its test, holds dozens to hundreds of relaxations, of which only the longest gives the steps and atoms below. A figure in a warning there is one run's.", "run_times": ["anneals by molecular dynamics, and relaxations with a learned potential, and not DFT, 7 runs (180 atoms): 150 to 1,109 s each on one shared H100.", "r²SCAN relaxation of the atoms and the volume, in our DFT code (180 atoms): 34 s on 16 vCPUs (AMD EPYC).", "r²SCAN relaxations that age the cell, in our DFT code, 2 runs (179 atoms): 188 to 1,218 s each on one H200.", "permittivities by perturbation theory, in r²SCAN and then DD-PBE0, in our DFT code (180 atoms): 190 s on one H200.", "single points in r²SCAN, TASK, HSE06, HISS, DD-PBE0, DD-RSH-CAM, with the search for lower states, in our DFT code (180 atoms): 201 s on one H200.", "G₀W₀ on r²SCAN, in our DFT code (180 atoms): 46 s on one H200.", "effective masses by perturbation theory, in r²SCAN, TASK and HSE06, in our DFT code (180 atoms): 25 s on one H200.", "r²SCAN relaxations that test the cell's ageing, in our DFT code (179 atoms): 103 s on one H200."]}